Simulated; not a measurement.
{"formula": "LaScB12", "space_group": "P4/mmm", "property": "relaxed structure and formation energy", "method": {"name": "r²SCAN", "program": "dft", "known_error": "On alloys and other crystals with few anions or none in our tests, it missed measured formation enthalpies by 0.05 eV per atom and volumes by 1.5% on average. Its competing phases and elements may have used any of our builds. Put on one zero, their energies agreed within 0.13 meV per atom in nine of ten, but about one magnetic run in fifty ended in another state."}, "notes": ["A learned potential took the relaxation's first steps, and DFT finished it. No distortion of lower symmetry was looked for, except any that an order of spins or orbitals brings, so the crystal may be unstable against one.", "The hull is built from a list of measured and predicted phases of these elements, in the same method. Most of those were relaxed by a learned potential and then loosely by DFT, which in a few left the potential's cell as it was.", "In our tests the cohesive energies of 22 transition metals missed by 0.4 eV per atom on average, and a compound carries its elements' errors in proportion.", "The states at the Fermi level are averaged over about 0.1 eV.", "A label such as B1 counts that element's sites, in the structure's order.", "Our list of phases has no other structure of this formula, so none was compared."], "values": {"formation_energy_eV_per_atom": -0.435, "energy_above_hull_meV_per_atom": 79, "cohesive_energy_eV_per_atom": 6.31, "band_gap_eV": 0.0, "states_at_fermi_level_per_eV_per_atom": 0.14, "unenhanced_sommerfeld_coefficient_mJ_per_K2_per_mol_of_atoms": 0.34, "density_g_per_cm3": 3.76, "volume_Å3_per_atom": 9.9, "magnetic_order": "none", "dimensions_of_bonding": 3, "is_polar": false, "nearest_neighbours_Å": {"B–B": 1.61, "Sc–B": 3.0, "La–B": 3.02}, "neighbours": {"La": "24 B (8 at 3.02 and 16 at 3.04 Å)", "Sc": "24 B (16 at 3.00 and 8 at 3.02 Å)", "B1": "5 B (1 at 1.67 and 4 at 1.76 Å) and 4 La at 3.02 Å", "B2": "5 B (1 at 1.61 and 4 at 1.73 Å) and 4 Sc at 3.02 Å", "B3": "5 B at 1.64 to 1.76 Å, 2 Sc at 3.00 Å and 2 La at 3.04 Å"}, "lowest_mixture_of_other_formulas": [{"formula": "LaB6", "space_group": "Pm-3m", "share_of_atoms": 0.5, "formation_energy_eV_per_atom": -0.628, "structure_is_from": "the Materials Project"}, {"formula": "ScB12", "space_group": "Fm-3m", "share_of_atoms": 0.371, "formation_energy_eV_per_atom": -0.227, "structure_is_from": "the Materials Project"}, {"formula": "ScB2", "space_group": "P6/mmm", "share_of_atoms": 0.129, "formation_energy_eV_per_atom": -0.903, "structure_is_from": "the Materials Project"}], "energy_above_that_mixture_meV_per_atom": 79}, "structure": {"cell": {"a": 4.111, "c": 8.204}, "sites": [["La", "1a", 0, 0, 0], ["Sc", "1b", 0, 0, 0.5], ["B", "2h", 0.5, 0.5, 0.1016], ["B", "2h", 0.5, 0.5, 0.402], ["B", "8t", 0.1994, 0.5, 0.2539]], "relaxed_in": "r²SCAN", "before_relaxation": {"source": "a calculated one from the Alexandria database", "space_group": "P4/mmm", "cell": {"a": 4.119, "c": 8.219}, "sites": [["La", "1a", 0, 0, 0], ["Sc", "1b", 0, 0, 0.5], ["B", "2h", 0.5, 0.5, 0.1013], ["B", "2h", 0.5, 0.5, 0.402], ["B", "8t", 0.1994, 0.5, 0.2534]]}}, "notes_on_the_results": {"notes": ["The formation energy is relative to double hcp La, hcp Sc (ferromagnetic in r²SCAN, unlike the real metal; the moments lower that metal by about 40 meV per Sc atom) and α-rhombohedral B.", "No state is clearly lower than this one, of those found from seven collinear starts."]}, "run_times": {"relaxation_and_ground_state": ["The learned potential PET-MAD, first guess at the structure, which DFT may not use (14 atoms): 13 s on 4 vCPUs (Intel Xeon).", "r²SCAN single point, 8 runs (14 atoms): from 6 s (64 k-points, spin-polarised) to 26 s (720 k-points) on 4 vCPUs, summing to 2.0 min.", "r²SCAN single point, 7 runs (28 atoms, spin-polarised): from 10 s (147 k-points, light settings) to 41 s (360 k-points) on 16 vCPUs (Intel Xeon), summing to 1.9 min.", "r²SCAN relaxation (14 atoms, 294 k-points, 6 steps): 8 s on 16 vCPUs (Intel Xeon).", "r²SCAN single point with band energies (14 atoms, 300 k-points, bands at 160 k-points): 8 s on 16 vCPUs (Intel Xeon).", "Together these used 44 vCPU-minutes."]}}